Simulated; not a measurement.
{"formula": "FeNb3(PO4)6", "space_group": "R3", "property": "electric field gradients and quadrupole couplings", "method": {"name": "r²SCAN+U (U = 2.5 eV on Fe)", "program": "dft", "known_error": "In our tests on 74 crystals, none a known magnet or with a U, 83 quadrupole couplings lay typically 10% from the measured ones, but small ones can be far off, and in four salts with nearly degenerate d orbitals Fe's Mössbauer splittings were mostly 1.6 to 3 times too large."}, "notes": ["The gradients are for atoms at rest. Vzz is the tensor's principal value of largest size. A coupling is the size of eQVzz/h, for the isotope's tabulated quadrupole moment Q (Stone, IAEA, INDC(NDS)-0833, 2021). A site's number counts its element's sites in the structure's order.", "The gradients are those of the magnetic state, whose order, uneven filling of the orbitals or slight distortion can give a site a gradient or an asymmetry that the structure's symmetry forbids. Where it makes a site's atoms differ, the largest is given. An NQR line leaves out the hyperfine field of that order, which would split it.", "The remaining notes are on the crystal's structure and ground state.", "In our tests on oxides, the gap in r²SCAN with a U missed measured ones by 0.5 eV on average, and was about as often too wide as too narrow.", "r²SCAN+U can choose the wrong magnetic order, or give one to a crystal that really has none."], "caution": "The crystal's structure or ground state is in some doubt; see the notes after the results.", "values": {"sites": {"Fe": {"Vzz_1e21_V_per_m2": 0.47, "asymmetry": 0.0}, "Nb1": {"Vzz_1e21_V_per_m2": 0.78, "asymmetry": 0.0, "Vzz_axis": "along c", "isotope": "93Nb", "quadrupole_coupling_size_MHz": 6.05, "highest_NQR_line_MHz": 1.01}, "Nb2": {"Vzz_1e21_V_per_m2": 1.8, "asymmetry": 0.0, "Vzz_axis": "along c", "isotope": "93Nb", "quadrupole_coupling_size_MHz": 14.0, "highest_NQR_line_MHz": 2.33}, "Nb3": {"Vzz_1e21_V_per_m2": 2.59, "asymmetry": 0.0, "Vzz_axis": "along c", "isotope": "93Nb", "quadrupole_coupling_size_MHz": 20.0, "highest_NQR_line_MHz": 3.34}, "P1": {"Vzz_1e21_V_per_m2": -3.04, "asymmetry": 0.31}, "P2": {"Vzz_1e21_V_per_m2": -3.39, "asymmetry": 0.26}, "O1": {"Vzz_1e21_V_per_m2": 9.69, "asymmetry": 0.09, "isotope": "17O", "quadrupole_coupling_size_MHz": 6.0, "highest_NQR_line_MHz": 1.8}, "O2": {"Vzz_1e21_V_per_m2": 9.4, "asymmetry": 0.06, "isotope": "17O", "quadrupole_coupling_size_MHz": 5.82, "highest_NQR_line_MHz": 1.74}, "O3": {"Vzz_1e21_V_per_m2": 9.62, "asymmetry": 0.08, "isotope": "17O", "quadrupole_coupling_size_MHz": 5.95, "highest_NQR_line_MHz": 1.78}, "O4": {"Vzz_1e21_V_per_m2": 9.28, "asymmetry": 0.07, "isotope": "17O", "quadrupole_coupling_size_MHz": 5.75, "highest_NQR_line_MHz": 1.72}, "O5": {"Vzz_1e21_V_per_m2": 9.31, "asymmetry": 0.05, "isotope": "17O", "quadrupole_coupling_size_MHz": 5.76, "highest_NQR_line_MHz": 1.73}, "O6": {"Vzz_1e21_V_per_m2": 9.77, "asymmetry": 0.03, "isotope": "17O", "quadrupole_coupling_size_MHz": 6.05, "highest_NQR_line_MHz": 1.81}, "O7": {"Vzz_1e21_V_per_m2": 9.73, "asymmetry": 0.11, "isotope": "17O", "quadrupole_coupling_size_MHz": 6.02, "highest_NQR_line_MHz": 1.8}, "O8": {"Vzz_1e21_V_per_m2": 9.78, "asymmetry": 0.08, "isotope": "17O", "quadrupole_coupling_size_MHz": 6.05, "highest_NQR_line_MHz": 1.81}}}, "structure": {"cell": {"a": 8.647, "c": 22.244}, "sites": [["Fe", "3a", 0, 0, 0.0007], ["Nb", "3a", 0, 0, 0.2182], ["Nb", "3a", 0, 0, 0.5], ["Nb", "3a", 0, 0, 0.7164], ["P", "9b", 0.003, 0.2796, 0.1066], ["P", "9b", 0.0045, 0.7178, 0.6092], ["O", "9b", 0.0122, 0.8233, 0.5524], ["O", "9b", 0.0465, 0.2087, 0.7639], ["O", "9b", 0.0523, 0.2092, 0.0532], ["O", "9b", 0.0179, 0.824, 0.2671], ["O", "9b", 0.1519, 0.474, 0.1183], ["O", "9b", 0.1615, 0.4722, 0.8311], ["O", "9b", 0.1743, 0.7093, 0.3298], ["O", "9b", 0.1753, 0.7171, 0.6167]], "relaxed_in": "r²SCAN+U (U = 2.5 eV on Fe)", "starting_structure": "a calculated one from the Materials Project"}, "ground_state": {"method": "r²SCAN+U", "program": "dft", "energy_above_hull_meV_per_atom": 0, "magnetic_order": "ferromagnetic", "kind_of_order_is_decided_in_this_method": false}, "notes_on_the_results": {"notes": ["By Löwdin's projections, Nb1's d orbitals hold 2.88 electrons, and dxy + dx²−y² − (dxz + dyz)/2 − dz² is +0.02, with z along the axis of Vzz; Nb2's d orbitals hold 2.89 electrons, and dxy + dx²−y² − (dxz + dyz)/2 − dz² is +0.02, with z along the axis of Vzz; Nb3's d orbitals hold 2.88 electrons, and dxy + dx²−y² − (dxz + dyz)/2 − dz² is +0.02, with z along the axis of Vzz. These counts move charge from anions to cations, so they compare only between sites with like neighbours, and to about 0.03 electron. A positive imbalance makes Vzz more positive, but uneven p orbitals, which aren't counted, often outweigh it.", "The remaining notes are on the crystal's structure and ground state.", "The magnetic order is undecided, since the lowest states are too close to rank with confidence. The spins lie 8.6 Å or more apart and hardly couple, so they would be paramagnetic at all but the lowest temperatures."]}, "run_times": {"this_property": ["r²SCAN+U single point with electric field gradients (34 atoms, 98 k-points, spin-polarised): 47 s on 16 vCPUs (AMD EPYC).", "r²SCAN+U single point (34 atoms, 98 k-points, spin-polarised): 63 s on 16 vCPUs (AMD EPYC).", "Together these used 29 vCPU-minutes."]}}